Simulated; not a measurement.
{"formula": "Zn2Ti3O8", "space_group": "C2/m", "property": "electric field gradients and quadrupole couplings", "method": {"name": "r²SCAN", "program": "dft", "known_error": "In our tests on 74 crystals, 83 quadrupole couplings of various elements lay typically 10% from the measured ones, and within 25% four times in five, though small ones can be far off."}, "notes": ["The gradients are for atoms at rest. Vzz is the tensor's principal value of largest size. A coupling is the size of eQVzz/h, for the isotope's tabulated quadrupole moment Q (Stone, IAEA, INDC(NDS)-0833, 2021). A site's number counts its element's sites in the structure's order.", "The remaining notes are on the crystal's structure and ground state.", "The gap in r²SCAN is typically 20 to 30% too narrow, by our tests."], "caution": "Some of these results are doubtful; see the notes after them.", "structure": {"cell": {"a": 11.448, "b": 5.997, "c": 5.074, "beta": 124.07}, "sites": [["Zn", "4i", 0.3157, 0, 0.7854], ["Ti", "2a", 0, 0, 0], ["Ti", "4h", 0, 0.2661, 0.5], ["O", "4i", 0.1112, 0, 0.4728], ["O", "4i", 0.3898, 0, 0.5052], ["O", "8j", 0.1062, 0.2319, 0.9551]], "relaxed_in": "r²SCAN", "starting_structure": "a calculated one from the Materials Project"}, "values": {"sites": {"Zn": {"Vzz_1e21_V_per_m2": 3.75, "asymmetry": 0.19, "Vzz_axis": "towards a neighbouring O", "isotope": "67Zn", "quadrupole_coupling_size_MHz": 11.0, "highest_NQR_line_MHz": 3.29}, "Ti1": {"Vzz_1e21_V_per_m2": 4.31, "asymmetry": 0.34, "isotope": "49Ti", "quadrupole_coupling_size_MHz": 25.7, "highest_NQR_line_MHz": 5.45}, "Ti2": {"Vzz_1e21_V_per_m2": -4.66, "asymmetry": 0.6, "isotope": "49Ti", "quadrupole_coupling_size_MHz": 27.8, "highest_NQR_line_MHz": 5.74}, "O1": {"Vzz_1e21_V_per_m2": 2.99, "asymmetry": 0.54, "isotope": "17O", "quadrupole_coupling_size_MHz": 1.85, "highest_NQR_line_MHz": 0.527}, "O2": {"Vzz_1e21_V_per_m2": 3.45, "asymmetry": 0.85, "isotope": "17O", "quadrupole_coupling_size_MHz": 2.14, "highest_NQR_line_MHz": 0.579}, "O3": {"Vzz_1e21_V_per_m2": 4.37, "asymmetry": 0.51, "isotope": "17O", "quadrupole_coupling_size_MHz": 2.7, "highest_NQR_line_MHz": 0.775}}}, "ground_state": {"method": "r²SCAN", "program": "dft", "energy_above_hull_meV_per_atom": 47, "magnetic_order": "none"}, "notes_on_the_results": {"notes": ["Where the asymmetry is near 1, Vzz's sign and axis say little.", "The remaining notes are on the crystal's structure and ground state.", "The crystal's relaxation moved far from the starting structure.", "The crystal lies 47 meV per atom above another structure of this formula, one from the Materials Project in space group P4_332."]}, "run_times": {"this_property": ["r²SCAN single point with electric field gradients (13 atoms, 288 k-points): 23 s on 4 vCPUs (AMD EPYC)."]}}